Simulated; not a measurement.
{"formula": "SrLa3Fe4O12", "space_group": "Pm", "property": "magnetic ground state among collinear orders", "method": {"name": "r²SCAN+U (U = 2.5 eV on Fe)", "program": "dft", "known_error": "On oxides and halides with a U in our tests, it told rightly whether a magnet has a net moment or is an antiferromagnet in 158 of 184, missed measured ordered moments by 0.3 μB on average, and gave an order to 10 of 11 that really have none. Its competing phases and elements may have used any of our builds. Put on one zero, their energies agreed within 0.13 meV per atom in nine of ten, but about one magnetic run in fifty ended in another state."}, "notes": ["The moments are spins alone, and a site's is that within a sphere whose radius is about 0.4 of its atom's shortest bond.", "A label such as Fe1 counts that element's sites, in the structure's order."], "caution": "Some of these results are doubtful; see the notes after them.", "structure": {"cell": {"a": 5.54, "b": 7.851, "c": 5.522, "beta": 90.61}, "sites": [["Sr", "1a", -0.0003, 0, -0.0036], ["La", "1a", 0.4881, 0, 0.5014], ["La", "1b", 0.4932, 0.5, 0.4573], ["La", "1b", 0.987, 0.5, 0.9556], ["Fe", "2c", 0.4922, 0.2476, 0.9789], ["Fe", "2c", 0.9935, 0.248, 0.4768], ["O", "1a", 0.5502, 0, 0.9585], ["O", "1a", 0.9228, 0, 0.4787], ["O", "1b", 0.058, 0.5, 0.4777], ["O", "1b", 0.4232, 0.5, 0.9953], ["O", "2c", 0.2232, 0.2242, 0.7488], ["O", "2c", 0.2744, 0.2158, 0.26], ["O", "2c", 0.7206, 0.2925, 0.7051], ["O", "2c", 0.7661, 0.2863, 0.2047]], "relaxed_in": "r²SCAN+U (U = 2.5 eV on Fe)", "starting_structure": "a guess, made by putting other elements into another crystal's structure, and relaxing or resizing it with learned potentials"}, "values": {"magnetic_order": "antiferromagnetic", "kind_of_order_is_decided_in_this_method": true, "net_moment_μB_per_formula_unit": 0.0, "site_moments_μB": {"Fe1": [3.8, -3.8], "Fe2": [3.81, -3.81], "O5": [0.1, -0.1], "O8": [0.1, -0.1]}, "list_of_orders": [{"order": "the ground state's order (spins opposed in all of the Fe1–Fe1 pairs at 3.89 Å, all of the Fe2–Fe2 pairs at 3.89 Å, half of the Fe1–Fe2 pairs at 3.92 Å, all of the Fe2–Fe2 pairs at 3.94 Å and all of the Fe1–Fe1 pairs at 5.54 Å)", "energy_meV_per_magnetic_atom": -72}, {"order": "spins opposed in all of the Fe1–Fe1 pairs at 3.89 Å, all of the Fe2–Fe2 pairs at 3.89 Å, half of the Fe1–Fe2 pairs at 3.92 Å, none of the Fe2–Fe2 pairs at 3.94 Å and all of the Fe1–Fe1 pairs at 5.54 Å", "energy_meV_per_magnetic_atom": -68}, {"order": "spins opposed in none of the Fe1–Fe1 pairs at 3.89 Å, none of the Fe2–Fe2 pairs at 3.89 Å, all of the Fe1–Fe2 pairs at 3.92 Å, none of the Fe2–Fe2 pairs at 3.94 Å and none of the Fe1–Fe1 pairs at 5.54 Å", "energy_meV_per_magnetic_atom": -64}, {"order": "spins opposed in all of the Fe1–Fe1 pairs at 3.89 Å, all of the Fe2–Fe2 pairs at 3.89 Å, all of the Fe1–Fe2 pairs at 3.92 Å, all of the Fe2–Fe2 pairs at 3.94 Å and none of the Fe1–Fe1 pairs at 5.54 Å", "energy_meV_per_magnetic_atom": -37}, {"order": "parallel spins", "energy_meV_per_magnetic_atom": 0}]}, "ground_state": {"method": "r²SCAN+U", "program": "dft", "energy_above_hull_meV_per_atom": 11}, "notes_on_the_results": {"notes": ["By their coarse meshes of k-points, the list's energies can be several meV off.", "Spins are opposed in all of the Fe1–Fe1 pairs at 3.89 Å and in none of the Fe1–Fe2 pairs at 3.89 Å. The pairs that O bridges at over 140° are Fe–O–Fe at 3.89 Å (157 to 166°), 1/3 opposed; and Fe–O–Fe at 3.92 Å (160°) and 3.95 Å (157 to 160°), all opposed.", "This is the lowest state found from 35 collinear starts. The list's distances and energies, per Fe, are from rougher runs with fewer k-points, on the structure relaxed from parallel spins. With the two compared states relaxed and with the full k-points, this state lies 80 meV per Fe below parallel spins. The list leaves out further states, from −64 up.", "The electrons with a U may settle in several states, and this is the lowest that a search found in this cell.", "The ground state's Fermi level lies about 0.4 eV below a gap of about 1.5 eV, with 2 holes between them for every 40 atoms. A functional without exact exchange, or a high symmetry, can spread out a carrier that the real crystal traps.", "The crystal comes out as a metal with its U, which suits insulators: a U favours moments, and an order of charges or orbitals that would open a gap can be missed."]}}